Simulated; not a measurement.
{"formula": "InGaTiF6", "space_group": "C2", "property": "electric field gradients and quadrupole couplings", "method": {"name": "r²SCAN+U (U = 1.4 eV on Ti)", "program": "dft", "known_error": "In our tests on 74 crystals, none a known magnet or with a U, 83 quadrupole couplings lay typically 10% from the measured ones, but small ones can be far off, and in four salts with nearly degenerate d orbitals Fe's Mössbauer splittings were mostly 1.6 to 3 times too large."}, "notes": ["The gradients are for atoms at rest. Vzz is the tensor's principal value of largest size. A coupling is the size of eQVzz/h, for the isotope's tabulated quadrupole moment Q (Stone, IAEA, INDC(NDS)-0833, 2021). A site's number counts its element's sites in the structure's order.", "Spin–orbit coupling is left out, which can move the gradients at and beside In. In our tests it moved some heavy elements' by next to nothing, and Bi's in Bi₂Se₃ by over half.", "The remaining notes are on the crystal's structure and ground state.", "In our tests on five chlorides and bromides, the gap in r²SCAN with a U was up to 1.5 eV too narrow. We have tested no fluoride, whose gap may be several eV too narrow."], "caution": "The crystal's structure or ground state is in some doubt; see the notes after the results.", "values": {"sites": {"In": {"Vzz_1e21_V_per_m2": 9.33, "asymmetry": 0.55, "isotope": "115In", "quadrupole_coupling_size_MHz": 174, "highest_NQR_line_MHz": 28.3}, "Ga": {"Vzz_1e21_V_per_m2": -7.51, "asymmetry": 0.3, "Vzz_axis": "along b", "isotope": "69Ga", "quadrupole_coupling_size_MHz": 31.1, "highest_NQR_line_MHz": 15.8}, "Ti": {"Vzz_1e21_V_per_m2": 1.91, "asymmetry": 0.32, "isotope": "49Ti", "quadrupole_coupling_size_MHz": 11.4, "highest_NQR_line_MHz": 2.42}, "F1": {"Vzz_1e21_V_per_m2": 6.08, "asymmetry": 0.44}, "F2": {"Vzz_1e21_V_per_m2": 5.59, "asymmetry": 0.28}, "F3": {"Vzz_1e21_V_per_m2": 7.48, "asymmetry": 0.44}}}, "structure": {"cell": {"a": 4.931, "b": 14.258, "c": 4.927, "beta": 97.97}, "sites": [["In", "2a", 0, 0, 0], ["Ga", "2b", 0, 0.6685, 0.5], ["Ti", "2a", 0, 0.286, 0], ["F", "4c", 0.1837, 0.3815, 0.8355], ["F", "4c", 0.18, 0.1943, 0.8232], ["F", "4c", 0.2106, 0.782, 0.7038]], "relaxed_in": "r²SCAN+U (U = 1.4 eV on Ti)", "starting_structure": "a calculated one from the Alexandria database"}, "ground_state": {"method": "r²SCAN+U", "program": "dft", "energy_above_hull_meV_per_atom": 150, "magnetic_order": "none"}, "notes_on_the_results": {"notes": ["By Löwdin's projections, Ga's p orbital along the axis of Vzz holds 0.38 electrons, and the two across it 0.21 each on average. These counts move charge from anions to cations, so they compare only between sites with like neighbours, and to about 0.03 electron. In our tests an imbalance of under 0.2 electron followed the gradient poorly.", "The remaining notes are on the crystal's structure and ground state.", "The crystal's relaxation moved far from the starting structure."]}, "run_times": {"this_property": ["r²SCAN+U single point with electric field gradients (9 atoms, 240 k-points): 39 s on 4 vCPUs (AMD EPYC).", "r²SCAN+U single point (9 atoms, 240 k-points): 43 s on 4 vCPUs (AMD EPYC).", "Together these used 5.5 vCPU-minutes."]}}